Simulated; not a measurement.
{"formula": "KH", "space_group": "Fm-3m", "property": "self-trapping of a carrier as a small polaron", "of": {"carrier": "electron"}, "method": {"name": "r²SCAN supercell at one k-point, searched from several distortions in PBEsol, with the carrier's self-interaction avoided by taking its energy from an orbital of the distorted, neutral cell and its forces from a run with a twentieth of it", "program": "VASP 6.6.1, with our DFT code for the permittivities", "known_error": "In 34 cases in oxides and halides, of which only three were free holes, it agreed with measurement on whether a carrier traps itself."}, "notes": ["A starting distortion around a single atom was calculated for K, and for no other element.", "The remaining notes are on the crystal's structure and ground state.", "The gap in r²SCAN is typically 20 to 30% too narrow, by our tests."], "caution": "The crystal's structure or ground state is in some doubt; see the notes after the results.", "structure": {"cell": {"a": 5.658}, "sites": [["K", "4a", 0, 0, 0], ["H", "4b", 0.5, 0.5, 0.5]], "relaxed_in": "r²SCAN", "starting_structure": "a measured one from the Crystallography Open Database"}, "values": {"trapping_energy_eV": 0.0}, "ground_state": {"method": "r²SCAN", "program": "our DFT code", "energy_above_hull_meV_per_atom": 0, "magnetic_order": "none"}, "repeats": [{"of": "the study of self-trapping", "report": ["Self-trapping wasn't repeated, since no localised state was found."]}], "notes_on_the_results": {"notes": ["The supercell has 54 atoms, and its images lie 12.0 Å apart. In that cell, at one mean-value k-point, away from Γ, VASP relaxed two starting distortions with PBEsol, in which none bound the electron, and then the likeliest of them with r²SCAN. In r²SCAN, at that k-point, the undistorted cell's lowest empty orbital is 100% on K, counting only what lies within spheres about the atoms, which would miss much of it if it is s-like.", "No self-trapped electron was found. From the likeliest starting structure it spread too far to count as localised in both functionals, even when the forces that it exerts on the atoms were artificially increased. So the trapping energy is given as 0. A large polaron, wider than the cell, isn't ruled out.", "The remaining notes are on the crystal's structure and ground state.", "Learned potentials relaxed some other structures of this formula and put them higher, and DFT didn't calculate them, so one may still be lower."]}, "run_times": {"this_property": ["Our DFT code, r²SCAN single point, 2 runs (2 atoms): 2 s (9×9×9 k-mesh) and 4 s (6×6×6 k-mesh) on 4 vCPUs.", "Our DFT code, r²SCAN DFPT Γ-point phonons, permittivity and Born charges with their ground state (2 atoms, 6×6×6 k-mesh, further k-points of its own for the field's response): 10 s on 4 vCPUs (Intel Xeon)."]}}